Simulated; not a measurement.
{"formula": "DyPS4", "space_group": "I4_1/acd", "property": "point defect", "of": {"defect": "Hf on Dy's site", "site": ["Dy", "8a", 0, 0.25, 0.375]}, "method": {"name": "HSE06 supercell at one k-point, with the atoms held where r²SCAN left them after a search in PBEsol, and corrected for its size", "program": "VASP 6.6.1, with our DFT code for the band gap and the permittivities, and pydefect 0.10.1 for the correction"}, "notes": ["Charges from +1 to −1 were calculated, in a supercell of 48 atoms whose images lie 10.7 Å apart. There, at one mean-value k-point, away from Γ, VASP relaxed twelve defect structures with PBEsol, and then, with r²SCAN, the best at each charge that the defect held. A relaxation stops, often at its first step in the second functional, once it is predicted to gain under 4 meV more in the first or 8 meV in the second, and that gain is counted. One that runs out of steps may have up to 50 meV left. The size correction (after Kumagai and Oba) uses a static permittivity of 10.3 to 11.7 by axis. Of two sites it is on the one that is lowest at a charge of +1, by 0.22 eV in PBEsol. Its other charges were started only there, and on another site its levels may differ.", "Where Hf has a partly filled d or f shell, its levels are less sure, since its structures and spins come from semilocal functionals, and a hybrid too can misplace such a shell.", "Only the nearest neighbours are listed, so longer bonds may be left out.", "The remaining notes are on the crystal's structure and ground state.", "Dy is calculated as trivalent, with its 4f electrons held in the core, so their moment and levels are left out. Its PAW file is pslibrary's, regenerated with an added f projector that was set by agreement with VASP.", "The gap in r²SCAN is usually too narrow, but the 4f levels that are left out, above all Pr's and Tb's, can really lie inside a wide gap, and make the real one narrower still."], "caution": "Some of these results are doubtful; see the notes after them.", "structure": {"origin_choice": 2, "cell": {"a": 10.723, "c": 19.05}, "sites": [["Dy", "8a", 0, 0.25, 0.375], ["Dy", "8b", 0, 0.25, 0.125], ["P", "16e", 0.0376, 0, 0.25], ["S", "32g", 0.0661, 0.0042, 0.8394], ["S", "32g", 0.0878, 0.1134, 0.0033]], "relaxed_in": "r²SCAN", "starting_structure": "a measured one from the Crystallography Open Database"}, "values": {"host_band_gap_eV": 3.21, "stable_charges": null, "transition_levels": [{"charges": "+1/-1", "above_valence_band_eV": null, "below_conduction_band_eV": null}]}, "ground_state": {"method": "r²SCAN", "program": "our DFT code", "energy_above_hull_meV_per_atom": 0, "magnetic_order_without_4f_moments": "none"}, "notes_on_the_results": {"notes": ["VASP then ran HSE06 on two of the defect's structures and on the perfect cell, with the atoms held. Those are the states that were stable in r²SCAN or might become so, with any other spin that lay lowest in PBEsol but that neither of the two could hold, and the hybrid hasn't tested any other charge. The valence-band top is the perfect cell's highest level, moved by r²SCAN's step from its k-point to the true top, and the gap of 3.2 eV is HSE06's by our DFT code. The 4f electrons of Dy are held in the core, so any band edge, level or trapping that they would bring is left out.", "As the Fermi level rises through the gap, the defect's charge seems to go from +1 to −1. (+1/−1) isn't settled: at a charge of 0, the search for a trapped electron found only one that has at most a quarter of its orbital on any one atom, and whose depth this method can't give. Such a carrier can still be a small polaron that one atom shares with its neighbours. By r²SCAN or r²SCAN+rVV10, with the self-interaction taken out, most that we examined had over two thirds of their orbital on seven atoms. Whatever that state's energy, the charges +1 and −1 cross 2.41 eV above the valence-band top and 0.80 eV below the conduction-band bottom, so the donor level is at least that deep. The charge of −1 may not be stable at all, since the state at a charge of 0 may lie lower.", "Counting from the valence-band top, the study from r²SCAN's energies, in the same gap, has (+1/−1) unsettled at 2.37 eV.", "At a charge of +1, it has 8 S at 2.63 to 2.87 Å, where Dy had 8 S at 2.81 to 3.00 Å. At a charge of −1, it has 7 S at 2.36 to 2.88 Å, where Dy had 8 S at 2.81 to 3.00 Å (of which 1 S is now 4.03 Å away), and lies 0.4 Å off the site.", "HSE06 often makes so wide a gap too narrow, by a few tenths of an eV or, in the widest, by over 2 eV, so levels may lie further from one edge or both than is given, and one just inside the true gap may be missed."], "on_the_method": {"known_error": "Twenty donors' levels were 0.13 eV from measured ones on average, but the eight deeper than 0.1 eV were 0.3 off and the worst 1.2."}}, "run_times": {"this_property": ["Our DFT code, r²SCAN single point (48 atoms, 16 k-points): 21 s on 4 vCPUs (Intel Xeon).", "Our DFT code, HSE06 single point with band energies (48 atoms, 2×2×2 k-mesh, bands at 2 k-points): 3.8 min on 32 vCPUs (AMD EPYC).", "Our DFT code, r²SCAN single point with band energies (48 atoms, 16 k-points, bands at 4 k-points): 16 s on 16 vCPUs (AMD EPYC).", "Our DFT code, r²SCAN DFPT Γ-point phonons, permittivity and Born charges with their ground state (48 atoms, 16 k-points, 16-point k-mesh for the field's response in a reduced basis): 17 min on 32 vCPUs (AMD EPYC).", "pydefect, finite-size charge corrections, 17 runs: 2 to 4 s each on 4 vCPUs, summing to 41 s.", "Its runs, timed or not, include those on the perfect crystal, and the semilocal search for the defect's structures."]}}